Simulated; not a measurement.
{"material": "amorphous SiO₂/largely crystalline HfO₂ with an oxide layer of 50% V and 50% Zr", "family": "dipole layers between amorphous silica and largely crystalline hafnia", "design": {"dopant": "V", "codopant": "Zr", "share": 50}, "added_cations_1e14_per_cm2": {"V": 3.63, "Zr": 3.63}, "method": "Learned potentials made this structure. NEP89 quenched the two films, and PET-MAD relaxed them, and then, with every mass set to 25 u, melted the middle of the stack at 5000 K, held it at 3200 K for 4.5 ps, cooled it to 1400 K in 9 ps and then to 100 K, and relaxed it. r²SCAN at 500 eV (PAW, Γ point, dipole correction) then relaxed it for up to 12 steps, towards 0.12 eV/Å. Atoms tagged 0 stayed where the potentials put them, and those tagged 2 moved as one body. The undoped stacks' and crystalline oxides' values were calculated beforehand in the DFT code, with the same PAW files. A threshold shift is the vacuum step of a blank, which is the same stack with a layer of HfO₂, less this stack's.", "check_against_measurements": "This method missed its check: for six elements, differences between mean shifts were 0.32 V off, where 0.25 was allowed and predicting no change gives 0.44. That supports a large change's direction, and not its size. The other quantities are unchecked. No measured shift was compared for V. No measured shift was compared for Zr.", "limits": "There is no silicon channel, gate metal or fixed charge, and the layer was put at the interface by hand. The potentials have no explicit long-range electrostatics. PET-MAD's energies favour large dipoles more than r²SCAN's do, so it probably exaggerates differences between layers. The slab's free faces can set its gap. The melt's height is fixed by an assumed volume for each oxide, which the added thickness mostly repeats.", "note": "This is one small glass. Its step scatters from glass to glass by 0.6 to 1.2 V, depending on the layer, so only the mean of many is a prediction. A state's shares are as the DFT code divides it among the atoms, and another division would give other shares.", "zero_of_the_shifts": "The blank only adds HfO₂ to HfO₂, which should shift nothing, yet its vacuum step lies 0.26 ± 0.05 V from that of the stack with no layer, for an unknown cause. So the zero of these shifts is unsure by about that much, and those from the blank were mostly more negative than the measured ones. This layer's mean shift is negative from the blank and positive from the stack with no layer, so the calculation doesn't show which way it moves a threshold.", "threshold_shift_of_all_cells_V": {"mean": -0.211, "standard_error": 0.069, "cells": 127, "mean_from_the_stack_with_no_layer": 0.052}, "r2SCAN": {"vacuum_step_hafnia_less_silica_eV": -1.303, "slab_gap_eV": 2.279, "highest_filled_state_shares": {"O": 0.95, "Si": 0.0, "Hf": 0.04, "V": 0.0, "Zr": 0.0}, "lowest_empty_state_shares": {"O": 0.27, "Si": 0.0, "Hf": 0.03, "V": 0.7, "Zr": 0.01}, "threshold_shift_V": -0.522, "largest_force_left_eV_per_angstrom": 0.119, "dopants": {"V": {"effective_coordination_number": 3.91, "oxygen_bond_angstrom": 1.736, "share_of_its_oxygens_on_Si": 0.11, "share_of_its_oxygens_on_Hf": 0.67}, "Zr": {"effective_coordination_number": 4.89, "oxygen_bond_angstrom": 2.044, "share_of_its_oxygens_on_Si": 0.33, "share_of_its_oxygens_on_Hf": 0.52}}, "Si_O_Si_bridges": 44, "oxygens_on_one_Si": 8, "O_O_bonds": 0}, "structure_from_the_learned_potentials": {"cell_angstrom": [10.5, 10.5, 30.0], "elements": "O Si O O O O O O Si Si O O O Si O O O Si O O Si O O O Si Si O Si Si Si Si O O O O O O Si Si O Si O Si O O O O O Si Si O O O Si O O O Si O O Si O Si O O Si Si O O O O O Hf O O O Hf O O O O O O O O O Hf O Hf O O O O O O O Hf O O O O O Hf O Hf O O O Hf O Hf Hf Hf O O O Hf O Hf Hf O O O Hf Hf O Hf O Hf O O Hf O O O Hf O Hf Hf Hf O Hf O O V O Zr O V O O Zr V O O O O O O O O Zr O O O O O Zr V O", "tags": "11000011000111110101000110110001100010001001010111000100100101010110100021211122221122221212212211122111121222221212111121122122212211111212211111111111111111111111111111", "positions_angstrom": [[1.041, 4.903, 11.173], [0.799, 1.105, 9.439], [7.84, 9.416, 5.872], [8.157, 5.403, 7.661], [1.144, 0.239, 6.118], [3.814, 4.537, 5.859], [7.38, 9.188, 10.453], [6.594, 0.982, 9.964], [5.002, 1.686, 6.394], [2.759, 5.348, 6.822], [5.724, 2.92, 5.648], [2.239, 8.979, 12.357], [4.782, 9.543, 10.315], [1.89, 0.029, 12.037], [8.502, 8.985, 12.872], [5.512, 7.425, 12.308], [7.448, 3.324, 9.169], [9.95, 4.751, 11.526], [1.737, 1.59, 8.24], [0.717, 0.975, 12.672], [8.158, 5.497, 6.033], [0.932, 2.723, 5.92], [3.029, 6.828, 6.24], [9.206, 4.906, 10.093], [2.368, 5.129, 12.056], [9.995, 9.21, 8.924], [9.856, 8.83, 10.508], [4.768, 3.402, 11.943], [6.322, 9.556, 6.438], [4.019, 7.942, 6.856], [8.679, 4.283, 8.711], [5.58, 5.831, 10.071], [9.55, 5.946, 12.519], [1.177, 5.092, 6.72], [6.14, 9.698, 8.056], [0.122, 8.522, 5.876], [9.638, 3.294, 12.319], [4.744, 5.787, 8.718], [5.435, 4.437, 6.103], [9.903, 0.354, 8.974], [5.074, 6.086, 11.59], [5.652, 0.36, 5.777], [0.051, 3.935, 6.498], [5.533, 4.763, 12.384], [9.838, 3.474, 7.893], [5.115, 3.014, 10.406], [8.956, 8.503, 7.912], [0.243, 2.27, 10.39], [10.07, 1.815, 11.806], [6.149, 2.376, 9.316], [4.578, 7.365, 8.292], [5.369, 8.294, 6.024], [9.338, 4.465, 5.544], [8.66, 9.577, 11.372], [8.583, 6.984, 5.633], [2.973, 9.179, 6.765], [1.748, 0.202, 10.426], [1.333, 9.26, 6.722], [5.412, 1.902, 7.939], [5.143, 2.335, 13.095], [9.041, 8.372, 6.29], [4.632, 0.7, 15.166], [1.845, 1.586, 6.621], [8.91, 0.694, 11.587], [5.596, 4.886, 7.665], [4.059, 1.414, 13.849], [6.204, 9.954, 9.648], [3.397, 1.702, 6.211], [9.316, 9.506, 20.97], [3.217, 5.222, 8.404], [0.969, 8.95, 8.279], [6.674, 5.241, 5.404], [6.415, 7.76, 24.17], [1.321, 2.193, 20.521], [10.371, 6.021, 24.543], [3.126, 0.464, 19.279], [2.683, 6.016, 19.159], [10.155, 5.734, 15.497], [2.313, 9.518, 24.59], [5.118, 9.509, 24.539], [2.632, 4.262, 22.766], [10.412, 4.273, 22.58], [6.527, 2.333, 20.501], [7.088, 7.8, 19.04], [2.314, 6.012, 24.584], [7.888, 0.763, 22.779], [6.414, 0.761, 24.166], [7.56, 9.514, 24.596], [0.316, 4.061, 20.561], [10.419, 0.764, 22.583], [1.276, 5.911, 20.606], [10.364, 2.525, 24.534], [2.638, 0.762, 22.775], [6.484, 6.013, 20.731], [5.169, 7.754, 22.581], [7.89, 7.767, 22.785], [10.306, 4.59, 17.236], [4.088, 9.358, 20.884], [10.097, 0.581, 19.105], [5.161, 4.259, 22.574], [2.308, 2.517, 24.585], [2.947, 9.459, 17.274], [2.947, 2.589, 19.118], [6.647, 9.739, 20.602], [10.051, 7.544, 16.891], [10.42, 7.778, 22.59], [1.027, 3.615, 15.889], [7.884, 4.268, 22.773], [3.752, 6.012, 23.057], [7.555, 2.514, 24.585], [9.002, 6.017, 23.069], [1.164, 4.266, 24.163], [8.993, 0.794, 16.593], [5.167, 0.756, 22.578], [7.887, 0.529, 14.986], [5.117, 6.005, 24.535], [5.422, 4.256, 20.417], [9.292, 2.512, 20.902], [0.306, 7.803, 20.604], [8.074, 6.053, 19.363], [5.113, 2.512, 24.532], [9.29, 6.162, 20.992], [9.151, 2.762, 17.247], [1.17, 7.767, 24.173], [1.165, 0.766, 24.168], [3.948, 6.012, 20.917], [3.754, 9.513, 23.062], [7.56, 6.01, 24.594], [8.998, 2.518, 23.06], [6.954, 4.314, 18.975], [10.37, 9.525, 24.554], [3.748, 2.513, 23.055], [3.983, 4.402, 18.94], [3.396, 0.556, 12.591], [8.764, 6.034, 17.408], [8.091, 2.656, 19.203], [1.055, 6.316, 17.66], [6.41, 4.262, 24.162], [5.519, 7.833, 20.441], [9.006, 9.518, 23.074], [2.638, 7.765, 22.778], [5.228, 0.685, 20.296], [1.477, 4.032, 18.751], [1.236, 9.85, 20.866], [3.258, 9.146, 18.901], [5.822, 9.975, 13.137], [4.356, 9.024, 12.127], [5.178, 9.829, 18.524], [0.278, 0.672, 20.646], [4.214, 7.504, 18.846], [3.992, 2.555, 20.894], [0.252, 6.692, 13.94], [1.634, 2.108, 15.712], [9.654, 7.836, 19.017], [3.172, 3.706, 12.031], [4.902, 1.964, 18.431], [3.437, 6.207, 11.415], [2.631, 1.844, 17.112], [9.466, 4.363, 19.164], [7.659, 0.842, 18.283], [6.988, 8.479, 15.095], [4.376, 0.546, 17.162], [1.942, 8.071, 19.372], [1.947, 5.734, 13.489], [0.178, 8.249, 15.133], [2.724, 2.212, 14.362], [9.062, 9.383, 17.179], [8.215, 9.496, 19.218], [7.278, 9.634, 14.057], [0.364, 0.985, 15.738]]}, "structure_after_r2SCAN": {"cell_angstrom": [10.5, 10.5, 30.0], "elements": "O Si O O O O O O Si Si O O O Si O O O Si O O Si O O O Si Si O Si Si Si Si O O O O O O Si Si O Si O Si O O O O O Si Si O O O Si O O O Si O O Si O Si O O Si Si O O O O O Hf O O O Hf O O O O O O O O O Hf O Hf O O O O O O O Hf O O O O O Hf O Hf O O O Hf O Hf Hf Hf O O O Hf O Hf Hf O O O Hf Hf O Hf O Hf O O Hf O O O Hf O Hf Hf Hf O Hf O O V O Zr O V O O Zr V O O O O O O O O Zr O O O O O Zr V O", "tags": "11000011000111110101000110110001100010001001010111000100100101010110100021211122221122221212212211122111121222221212111121122122212211111212211111111111111111111111111111", "positions_angstrom": [[0.978, 4.85, 11.206], [0.791, 1.114, 9.437], [7.84, 9.416, 5.872], [8.157, 5.403, 7.661], [1.144, 0.239, 6.118], [3.814, 4.537, 5.859], [7.344, 9.151, 10.451], [6.616, 0.967, 9.945], [5.002, 1.686, 6.394], [2.759, 5.348, 6.822], [5.724, 2.92, 5.648], [2.191, 8.966, 12.327], [4.759, 9.577, 10.326], [1.827, 0.015, 12.033], [8.465, 8.982, 12.865], [5.425, 7.411, 12.303], [7.448, 3.324, 9.169], [9.887, 4.72, 11.538], [1.737, 1.59, 8.24], [0.633, 0.935, 12.661], [8.158, 5.497, 6.033], [0.932, 2.723, 5.92], [3.029, 6.828, 6.24], [9.182, 4.911, 10.095], [2.288, 5.066, 12.109], [9.995, 9.21, 8.924], [9.837, 8.828, 10.506], [4.712, 3.362, 11.976], [6.322, 9.556, 6.438], [4.019, 7.942, 6.856], [8.679, 4.283, 8.711], [5.509, 5.806, 10.104], [9.474, 5.908, 12.536], [1.177, 5.092, 6.72], [6.14, 9.698, 8.056], [0.122, 8.522, 5.876], [9.553, 3.261, 12.307], [4.744, 5.787, 8.718], [5.435, 4.437, 6.103], [9.903, 0.354, 8.974], [4.986, 6.054, 11.619], [5.652, 0.36, 5.777], [0.051, 3.935, 6.498], [5.452, 4.738, 12.419], [9.838, 3.474, 7.893], [5.121, 2.961, 10.455], [8.956, 8.503, 7.912], [0.21, 2.264, 10.392], [10.005, 1.791, 11.785], [6.15, 2.366, 9.326], [4.578, 7.365, 8.292], [5.369, 8.294, 6.024], [9.338, 4.465, 5.544], [8.624, 9.554, 11.359], [8.583, 6.984, 5.633], [2.973, 9.179, 6.765], [1.738, 0.219, 10.425], [1.333, 9.26, 6.722], [5.412, 1.902, 7.939], [5.022, 2.329, 13.183], [9.041, 8.372, 6.29], [4.421, 0.678, 15.214], [1.845, 1.586, 6.621], [8.846, 0.675, 11.558], [5.596, 4.886, 7.665], [3.889, 1.436, 13.906], [6.187, 9.947, 9.649], [3.397, 1.702, 6.211], [8.941, 9.502, 20.987], [3.217, 5.222, 8.404], [0.969, 8.95, 8.279], [6.674, 5.241, 5.404], [6.039, 7.768, 24.2], [0.955, 2.195, 20.581], [9.995, 6.03, 24.573], [2.737, 0.466, 19.316], [2.33, 6.04, 19.189], [9.855, 5.697, 15.534], [1.937, 9.526, 24.62], [4.742, 9.517, 24.569], [2.255, 4.27, 22.796], [10.036, 4.282, 22.61], [6.184, 2.327, 20.543], [6.716, 7.807, 19.055], [1.937, 6.02, 24.614], [7.511, 0.772, 22.809], [6.037, 0.769, 24.196], [7.183, 9.522, 24.626], [-0.061, 4.08, 20.592], [10.042, 0.773, 22.613], [0.908, 5.925, 20.619], [9.987, 2.533, 24.564], [2.261, 0.771, 22.805], [6.115, 6.024, 20.743], [4.792, 7.763, 22.611], [7.514, 7.776, 22.815], [9.965, 4.554, 17.272], [3.718, 9.362, 20.913], [9.733, 0.615, 19.121], [4.785, 4.268, 22.603], [1.931, 2.525, 24.615], [2.647, 9.482, 17.287], [2.582, 2.582, 19.153], [6.295, 9.748, 20.634], [9.72, 7.509, 16.905], [10.044, 7.787, 22.62], [0.75, 3.612, 15.922], [7.508, 4.277, 22.803], [3.375, 6.02, 23.086], [7.178, 2.522, 24.615], [8.626, 6.026, 23.099], [0.788, 4.274, 24.193], [8.743, 0.785, 16.659], [4.79, 0.764, 22.608], [7.732, 0.468, 15.004], [4.74, 6.013, 24.565], [5.05, 4.267, 20.445], [8.932, 2.504, 20.924], [-0.068, 7.816, 20.631], [7.707, 6.055, 19.376], [4.736, 2.521, 24.562], [8.916, 6.164, 21.017], [8.829, 2.763, 17.28], [0.793, 7.776, 24.203], [0.788, 0.774, 24.198], [3.582, 6.015, 20.949], [3.377, 9.521, 23.092], [7.183, 6.019, 24.624], [8.621, 2.526, 23.09], [6.58, 4.306, 19.004], [9.993, 9.534, 24.584], [3.372, 2.522, 23.085], [3.6, 4.405, 18.979], [3.301, 0.561, 12.632], [8.424, 6.006, 17.42], [7.722, 2.647, 19.227], [0.714, 6.303, 17.71], [6.033, 4.27, 24.191], [5.159, 7.852, 20.47], [8.63, 9.526, 23.104], [2.262, 7.773, 22.808], [4.877, 0.696, 20.36], [1.086, 3.994, 18.784], [0.848, 9.873, 20.906], [2.907, 9.173, 18.927], [5.75, 9.933, 13.188], [4.299, 9.028, 12.129], [4.822, 9.826, 18.591], [-0.096, 0.7, 20.681], [3.843, 7.516, 18.887], [3.632, 2.568, 20.927], [0.125, 6.601, 14.015], [1.382, 2.117, 15.717], [9.283, 7.811, 19.042], [3.109, 3.652, 12.037], [4.559, 1.96, 18.515], [3.35, 6.152, 11.482], [2.367, 1.874, 17.124], [9.088, 4.366, 19.198], [7.307, 0.834, 18.268], [6.983, 8.36, 15.063], [4.095, 0.556, 17.211], [1.565, 8.122, 19.391], [1.832, 5.634, 13.553], [-0.003, 8.177, 15.189], [2.531, 2.22, 14.397], [8.772, 9.373, 17.208], [7.858, 9.49, 19.23], [7.22, 9.563, 14.058], [0.124, 0.984, 15.79]]}, "run_times": ["melt and quench of 2 cells with the learned potential PET-MAD, 64 runs (170 atoms): 2,926 to 6,431 s each on 4 vCPUs (AMD EPYC, Intel Xeon).", "r²SCAN relaxation, 128 runs (170 atoms): 110 to 1,240 s each on 16 vCPUs (AMD EPYC, Intel Xeon).", "HSE06 single point, 3 runs (170 atoms): 637 to 2,384 s each on 16 vCPUs (AMD EPYC, Intel Xeon)."]}